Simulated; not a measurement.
{"formula": "Pt5Ge2", "space_group": "C2/c", "property": "optical response and colour of a metal", "method": {"name": "r²SCAN", "program": "dft", "known_error": "In our tests on 21 metals, its reflectance near 633 nm missed the measured one by 4 percentage points in the median, but by 19 to 28 in copper, TiN and AuAl₂, and in an earlier test by 38 in VN."}, "notes": ["The spectrum is that of independent particles, without local fields or spin–orbit coupling. The free electrons' damping isn't calculated, but taken as 0.1 eV. The transitions between bands are smeared by 0.1 eV, and their lifetimes, which would smooth peaks and dips, are left out.", "A reflectance is a flat surface's at normal incidence, and the colour is that of its mirror reflection in daylight. They and ε are means over polarisations. The film is free-standing and has that mean ε, and the sunlight is AM1.5G. The sphere is far smaller than the wavelength, and a value for a range is a mean over photon energy.", "The lowest plasmon is taken as the first energy at which ε₁ rises through zero with an ε₂ under 2, or under 5 if that zero is sharp. The strongest peak of energy loss can lie far higher. Over 8 eV ε₁ often grazes zero, so the plasmon can be many eV wide, and another zero could have counted. Its energy hasn't been tested against measurement."], "structure": {"cell": {"a": 12.656, "b": 6.115, "c": 5.762, "beta": 93.73}, "sites": [["Pt", "4e", 0, 0.0429, 0.25], ["Pt", "8f", 0.119, 0.3029, 0.9602], ["Pt", "8f", 0.2251, 0.0754, 0.3358], ["Ge", "8f", 0.0882, 0.3044, 0.5293]], "relaxed_in": "r²SCAN", "starting_structure": "a calculated one from the Alexandria database"}, "values": {"unscreened_plasma_energy_of_free_electrons_eV": 3.43, "least_unscreened_plasma_energy_over_polarisations_eV": 3.12, "polarisation_of_plasmon_and_onset": "in the direction in which the crystal conducts best", "lowest_plasmon_eV": 22.11, "interband_onset_eV": null, "reflectance_percent": {"450 nm": 52, "550 nm": 57, "633 nm": 59, "650 nm": 59}, "permittivity_at_633_nm": {"ε1": -3.4, "ε2": 24}, "interband_ε2": {"0.5 eV": 97, "0.75 eV": 68, "1 eV": 44, "1.25 eV": 34, "1.5 eV": 29, "2 eV": 23, "3 eV": 13, "5 eV": 8.4}, "plasmonic_quality_−ε1/ε2_at_633_nm": 0.14, "colour_CIELAB": {"L*": 80, "a*": 0, "b*": 5, "C*": 5}, "sunlight_absorbed_by_an_opaque_piece_percent": 38, "daylight_through_a_10_nm_film_percent": 22, "width_of_hyperbolic_range_eV": 0.0, "absorption_of_a_small_sphere_in_water_um2_per_um3": {"400 to 700 nm": 16, "700 to 1350 nm": 4.4}, "mean_interband_ε2_from_800_to_2500_nm": 51}, "ground_state": {"method": "r²SCAN", "program": "dft", "energy_above_hull_meV_per_atom": 92, "magnetic_order": "none"}, "notes_on_the_results": {"notes": ["The free electrons' plasma energy is 3.43 eV (3.8 along b, 3.3 at 23° from a and 3.1 at 27° from c). The plasmon is given for light polarised in the direction in which the crystal conducts best. That polarisation's ε₁ first rises through zero at 2.93 eV, but with an ε₂ of 12 that is too damped to count as a plasmon. The lowest zero that is sharp, or has little loss, is the plasmon at 22.11 eV.", "For light polarised in the direction in which the crystal conducts best, the ε₂ of the transitions between bands is already over 1 at 0.3 eV, the lowest energy that is looked at, so no onset is given. A clear window, in which it stays under 1 just above the plasmon, is looked for only where the plasmon lies under 5 eV.", "At 633 nm, depending on the polarisation, the reflectance runs from 58 to 61%, a contrast of 3 points.", "The absorption of a small sphere of it in water has no strong, clear peak between 0.5 and 5 eV, but rises to 51 μm² per μm³ by 5 eV. The sphere's plasmon needs ε₁ near −3.5 and a small ε₂.", "From 2.94 eV to 5.53 eV, ε₁ is negative for one polarisation and positive for another, and that is the widest of several such stretches. But to count as hyperbolic it has to be larger in size than ε₂ in both, and no such range is 0.05 eV wide. Within that stretch it comes nearest at 3.72 eV, where ε is −2.1 + 9.9i nearly perpendicular to the bc plane and 1.6 + 11i along b.", "The remaining notes are on the crystal's structure and ground state.", "Another structure of this formula, one from OQMD in space group C2/c too but with its atoms arranged differently, lies 88 meV per atom below the crystal."]}, "run_times": {"this_property": ["r²SCAN single point with independent-particle optics (14 atoms, 288 k-points, 144-point k-mesh for the optics, 237 bands, k·p interpolation between the k-points): 98 s on 16 vCPUs (Intel Xeon)."]}}